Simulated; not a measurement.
{"formula": "Y2ZnTe", "space_group": "R-3m", "property": "orbital make-up of the electronic states", "method": {"name": "r²SCAN+rVV10, with Löwdin's projections of the states", "program": "our DFT code", "known_error": "In our tests on 61 crystals, our DFT code and VASP agreed within 0.05 eV on a centre and 1 point on a share nine times in ten, but another choice of orbitals often changes a share by 10 to 60% of itself, and typically moves a centre by 0.1 eV, or by 0.3 for an early metal's d and 0.7 for a metal's p."}, "notes": ["Our DFT code projects the states on free atoms' orbitals, made orthogonal by Löwdin's method, and our own script averages over energy, so counts and shares are approximate.", "A shell's centre is the mean energy of the middle 80% of its filled states, over all its element's atoms, and its marks are the means around their 10% and 90% points. Its count includes its share of the bonds, so a formally empty shell has one too.", "In our tests against measurement (in arXiv:1505.05245 and arXiv:2007.11150), r²SCAN put the d states of Zn and Cd 1.6 to 3.2 eV too high.", "Energies are from the Fermi level, and states are counted down to −17 eV. A shell may have gaps between its marks, so its centre is a mean and needn't be a level. Weight in a distant band can pull a mark far out, and the centre too.", "Densities of states are of both spins, and are converged to about 5%, except beside narrow peaks and in dips. Those at the Fermi level are averaged over about 0.1 eV, so beside a steep edge they take in its tail.", "The rest of the states lies in shells that aren't named, such as most elements' outer s, or in no orbital, as between the atoms. Most metals' empty p shells aren't projected on, so their neighbours' counts and shares take in part of that weight.", "The d shell of Y is wide enough to take in part of the neighbours' states, so its weight in the filled states and at the Fermi level can be too high.", "These states are calculated without spin–orbit coupling, which would split Te 5p."], "structure": {"cell": {"a": 4.074, "c": 22.58}, "sites": [["Y", "6c", 0, 0, 0.2543], ["Zn", "3a", 0, 0, 0], ["Te", "3b", 0, 0, 0.5]], "relaxed_in": "r²SCAN+rVV10", "starting_structure": "a calculated one from the Alexandria database"}, "values": {"filled_shells": {"Y 4d": {"electrons_per_atom": 2.3, "centre_eV": -1.93, "lower_mark_eV": -6.0, "upper_mark_eV": -0.2}, "Zn 3d": {"electrons_per_atom": 9.9, "centre_eV": -7.1, "lower_mark_eV": -7.2, "upper_mark_eV": -7.0}, "Te 5s": {"electrons_per_atom": 1.6, "centre_eV": -12.18, "lower_mark_eV": -12.6, "upper_mark_eV": -11.3}, "Te 5p": {"electrons_per_atom": 4.5, "centre_eV": -3.82, "lower_mark_eV": -5.1, "upper_mark_eV": -2.5}}, "states_at_the_fermi_level_per_eV_per_atom": 0.63, "mean_states_per_eV_per_atom_in_ranges_from_the_fermi_level": {"−1.5 to 0 eV": 0.64, "−0.3 to 0 eV": 0.61, "0 to 0.3 eV": 0.58, "0 to 1.5 eV": 0.52}, "shares_at_the_fermi_level_percent": {"Y 4d": 75, "Te 5p": 4, "the rest": 20}, "states_at_the_fermi_level_per_eV_per_atom_of_its_element": {"Y 4d": 0.95, "Zn 3d": 0.012, "Te 5s": 0.01, "Te 5p": 0.1}}, "ground_state": {"method": "r²SCAN+rVV10", "program": "our DFT code", "energy_above_hull_meV_per_atom": 89, "magnetic_order": "none"}, "notes_on_the_results": {"notes": ["Within 1.5 eV of the Fermi level the density of states, per eV and atom and averaged over about 0.1 eV, is highest (1.04) at +1.40 eV. Within 1.5 eV of the Fermi level it is lowest (0.20) at the lower end of that range.", "The remaining notes are on the crystal's structure and ground state.", "Another structure of this formula, one from Alexandria in space group Cmcm, lies 67 meV per atom below the crystal."]}, "run_times": {"this_property": ["Our DFT code, r²SCAN+rVV10 single point with density of states (4 atoms, 10×10×10 k-mesh, 19×19×19 k-mesh for the density of states): 34 s on 16 vCPUs (Intel Xeon)."]}}